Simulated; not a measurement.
{"formula": "NiFeGaO4", "space_group": "Imma", "property": "lattice thermal conductivity", "of": {"temperature_K": 600}, "method": {"name": "the phonons' Boltzmann equation with three-phonon, four-phonon and isotope scattering but none by spins, and wave-like tunnelling between branches, on forces from r²SCAN+U", "program": "The DFT code, phono3py 4.13 and FourPhonon 1.3, with our own scripts for the force constants", "known_error": "In our test of r²SCAN near 300 K on 44 crystals that are bonded in three dimensions, it lay typically 13% above single crystals' measured values and 50% above polycrystals', and one in ten was off by a factor of 2. None of those was a metal or a magnet, or held hydrogen."}, "notes": ["The conductivity is a mean over directions, for the perfect lattice as it is at 0 K, whether or not that survives to this temperature.", "The force constants were fitted to the forces in 100 randomly displaced supercells, with Born charges found by perturbation theory with PBEsol+U, on the crystal as relaxed in that, with a U of 3.5 eV on Fe and 6.2 eV on Ni.", "The forces are those of the ferrimagnetic state that was calculated, at 0 K. Heat that the spins carry is left out, and so is their scattering of phonons. That scattering would lower the lattice's part, above all where the spins are disordered. In our test at 300 K, MnF₂, MnO and MnTe, and NiO and Fe₂O₃ with a U, came out at 0.7 to 1.4 times their measured conductivities, but Cr₂O₃ at 3.4 times.", "The strongest bonds set the cubic forces' share, which says little of a loosely held atom.", "The carriers' medians are weighted by the heat that each mode carries, and that of the free path needn't be the product of the other two. These medians follow whichever modes still carry the heat, so more scattering can raise them.", "Branches are counted from the lowest at each wavevector.", "The phonons' mesh has 630 wavevectors, and a listed mode's share of the heat is that of all its equivalent wavevectors together. The modes nearest Γ also stand for the longer waves that the mesh misses, so their shares, and those of the lowest frequencies, depend on the mesh.", "Tunnelling between branches is in the conductivity, and is left out of the shares of the heat and of the medians.", "The crystal is taken as perfectly ordered, and any mixing of its elements on one kind of site, as in a solid solution, would usually lower the conductivity, and greatly if their masses differ widely.", "An element's sites are numbered in the order in which the structure lists them.", "The heat capacity and the diffusivity too are the vibrations' alone.", "Wavevectors q are in the reciprocal axes of the conventional cell.", "The remaining notes are on the crystal's structure and ground state.", "In our tests on oxides, the gap in r²SCAN with a U missed measured ones by 0.5 eV on average, and was about as often too wide as too narrow.", "r²SCAN+U can choose the wrong magnetic order, or give one to a crystal that really has none."], "structure": {"cell": {"a": 5.858, "b": 5.9, "c": 8.32}, "sites": [["Ni", "4c", 0.25, 0.25, 0.25], ["Fe", "4e", 0, 0.25, 0.6309], ["Ga", "4a", 0, 0, 0], ["O", "8h", 0, 0.009, 0.2369], ["O", "8i", 0.231, 0.25, 0.0034]], "relaxed_in": "r²SCAN+U (U = 2.4 eV on Ni and 2.5 eV on Fe)", "starting_structure": "a calculated one from the Materials Project"}, "values": {"conductivity_W_per_m_K": 12, "conductivity_by_axis_W_per_m_K": {"a": 12, "b": 12, "c": 12}, "isotopically_pure_conductivity_W_per_m_K": 12, "conductivity_in_100_nm_grains_W_per_m_K": 7.0, "conductivity_by_axis_within_one_100_nm_grain_W_per_m_K": {"a": 6.6, "b": 7.5, "c": 6.9}, "frequency_below_which_heat_is_carried_in_100_nm_grains_cm-1": {"50%": 102, "90%": 274}, "percent_of_heat_by_the_lowest_three_branches_in_100_nm_grains": 73, "lattice_thermal_diffusivity_mm2_per_s": 3.2, "isochoric_heat_capacity_MJ_per_m3_K": 3.74, "heat_carriers": {"median_free_path_nm": 68, "median_speed_km_per_s": 3.9, "median_lifetime_ps": 13, "percent_of_heat_capacity_that_carries_half_the_heat": 0.46}, "frequency_below_which_heat_is_carried_cm-1": {"50%": 74, "90%": 209}, "percent_of_heat_by_frequency_cm-1": {"0 to 50": 29, "50 to 100": 38, "100 to 150": 17, "150 to 200": 4, "200 to 250": 4, "250 to 300": 3, "over 300": 4}, "percent_of_heat_by_branch": {"1": 23, "2": 38, "3": 24, "4": 1, "5": 1, "6": 2, "7 to 42": 12}, "modes_that_carry_the_most_heat": [{"branch": 3, "at": "q = (1/9, 0, 0)", "equivalent_wavevectors": 2, "frequency_cm-1": 46, "speed_km_per_s": 7.2, "lifetime_ps": 64, "percent_of_heat": 3.9}, {"branch": 2, "at": "q = (1/9, 0, 0)", "equivalent_wavevectors": 2, "frequency_cm-1": 26, "speed_km_per_s": 4.1, "lifetime_ps": 180, "percent_of_heat": 3.5}, {"branch": 2, "at": "q = (0, 1/7, 0)", "equivalent_wavevectors": 2, "frequency_cm-1": 35, "speed_km_per_s": 4.3, "lifetime_ps": 100, "percent_of_heat": 3.1}, {"branch": 2, "at": "q = (0, 0, 1/5)", "equivalent_wavevectors": 2, "frequency_cm-1": 34, "speed_km_per_s": 4.2, "lifetime_ps": 100, "percent_of_heat": 2.9}, {"branch": 2, "at": "q = (1/9, 1/7, 0)", "equivalent_wavevectors": 4, "frequency_cm-1": 43, "speed_km_per_s": 4.1, "lifetime_ps": 66, "percent_of_heat": 2.9}, {"branch": 2, "at": "q = (1/9, 1/7, 1/5)", "equivalent_wavevectors": 8, "frequency_cm-1": 53, "speed_km_per_s": 4.1, "lifetime_ps": 36, "percent_of_heat": 2.7}, {"branch": 1, "at": "q = (1/9, 1/7, 0)", "equivalent_wavevectors": 4, "frequency_cm-1": 41, "speed_km_per_s": 4.1, "lifetime_ps": 61, "percent_of_heat": 2.6}, {"branch": 1, "at": "q = (0, 0, 1/5)", "equivalent_wavevectors": 2, "frequency_cm-1": 33, "speed_km_per_s": 4.0, "lifetime_ps": 98, "percent_of_heat": 2.6}], "heat_capacity_weighted_anharmonic_linewidth_percent_of_frequency": 2.7, "cubic_forces_at_classical_thermal_displacements_percent_of_harmonic": 23, "four_phonon_percent_of_heat_carrying_phonons_scattering": 7, "tunnelling_percent_of_conductivity": 6}, "ground_state": {"method": "r²SCAN+U", "program": "dft", "energy_above_hull_meV_per_atom": 18, "magnetic_order": "ferrimagnetic"}, "notes_on_the_results": {"notes": ["The conductivity would be 7% higher without four-phonon scattering, and unchanged in the relaxation-time approximation.", "Our own correction for the longest sound waves, which phono3py's mesh samples poorly, gives 15% of the conductivity.", "The grains' walls are taken to scatter every phonon. The conductivity in grains includes 0.67 W/(m K) of tunnelling, which was calculated again with the walls' scattering added to the modes' widths. The values by axis within one grain include tunnelling.", "Tunnelling isn't calculated again for the mean values without four-phonon scattering and with one isotope of each element, but is held at 0.67 W/(m K).", "By the fitted force constants, the lowest optical mode at Γ is 150 cm⁻¹, with 71% of its kinetic energy on Ga and 22% on Ni; and the lowest mode of the waves that double the cell, at q = (1/2, 0, 1/2), is 98 cm⁻¹, with 44% of its kinetic energy on Ga, 23% on O (12% on O1 and 11% on O2), 17% on Ni and 16% on Fe. A mode can be low because its atoms are heavy, so these shares needn't show which atom is held most loosely.", "A separate calculation of its harmonic spectrum, by frozen waves, found no imaginary mode at its own wavevectors."]}, "run_times": {"this_property": ["Drawing of randomly displaced supercells: 2 s on 4 vCPUs (AMD EPYC).", "r²SCAN+U single point, 104 runs (spin-polarised): from 8 s (42 atoms, 9 k-points) to 53 s (70 atoms, 9 k-points) on 16 vCPUs, summing to 41 min.", "PBEsol+U single point, 2 runs (14 atoms, spin-polarised): 6 s (4×4×4 k-mesh) and 22 s (300 k-points) on 4 vCPUs (AMD EPYC).", "PBEsol+U relaxation (14 atoms, 4×4×4 k-mesh, spin-polarised, 5 steps): 15 s on 4 vCPUs (AMD EPYC).", "PBEsol+U single point with band energies (14 atoms, 300 k-points, bands at 94 k-points, spin-polarised): 22 s on 16 vCPUs (Intel Xeon).", "PBEsol+U single point with band energies, 2 runs (14 atoms, 300 k-points, bands at 15 k-points, spin-polarised): 16 to 24 s each on 4 vCPUs (AMD EPYC).", "PBEsol+U DFPT permittivity and Born charges with their ground state (14 atoms, 5×5×5 k-mesh, further k-points of its own for the field's response, spin-polarised): 47 s on 16 vCPUs (Intel Xeon).", "phono3py and FourPhonon, phonon Boltzmann transport with three-phonon scattering and randomly sampled four-phonon processes, after a fit of force constants to given forces (14 atoms, 630 three-phonon q-points): 5.3 min on 16 vCPUs (AMD EPYC).", "Together these used 13 vCPU-hours."]}}